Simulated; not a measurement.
{"formula": "YRh2Al9", "space_group": "I4_1/amd", "property": "orbital make-up of the electronic states", "method": {"name": "r²SCAN, with Löwdin's projections of the states", "program": "our DFT code", "known_error": "In our tests on 61 crystals, our DFT code and VASP agreed within 0.05 eV on a centre and 1 point on a share nine times in ten, but another choice of orbitals often changes a share by 10 to 60% of itself, and typically moves a centre by 0.1 eV, or by 0.3 for an early metal's d and 0.7 for a metal's p."}, "notes": ["Our DFT code projects the states on free atoms' orbitals, made orthogonal by Löwdin's method, and our own script averages over energy, so counts and shares are approximate.", "A shell's centre is the mean energy of the middle 80% of its filled states, over all its element's atoms, and its marks are the means around their 10% and 90% points. Its count includes its share of the bonds, so a formally empty shell has one too.", "Energies are from the Fermi level, and states are counted down to −12 eV, or −17 for Y 4d and Al 3p. A shell may have gaps between its marks, so its centre is a mean and needn't be a level. Weight in a distant band can pull a mark far out, and the centre too.", "Densities of states are of both spins, and are converged to about 5%, except beside narrow peaks and in dips. Those at the Fermi level are averaged over about 0.1 eV, so beside a steep edge they take in its tail.", "The rest of the states lies in shells that aren't named, such as most elements' outer s, or in no orbital, as between the atoms. Most metals' empty p shells aren't projected on, so their neighbours' counts and shares take in part of that weight.", "The d shell of Y is wide enough to take in part of the neighbours' states, so its weight in the filled states and at the Fermi level can be too high."], "values": {"filled_shells": {"Y 4d": {"electrons_per_atom": 2.1, "centre_eV": -2.53, "lower_mark_eV": -6.5, "upper_mark_eV": -0.4}, "Rh 4d": {"electrons_per_atom": 8.5, "centre_eV": -3.62, "lower_mark_eV": -5.6, "upper_mark_eV": -1.8}, "Al 3p": {"electrons_per_atom": 2.2, "centre_eV": -4.36, "lower_mark_eV": -8.6, "upper_mark_eV": -1.1}}, "states_at_the_fermi_level_per_eV_per_atom": 0.33, "mean_states_per_eV_per_atom_in_ranges_from_the_fermi_level": {"−1.5 to 0 eV": 0.28, "−0.3 to 0 eV": 0.33, "0 to 0.3 eV": 0.36, "0 to 1.5 eV": 0.4}, "shares_at_the_fermi_level_percent": {"Al 3p": 47, "Y 4d": 14, "Rh 4d": 12, "the rest": 26}, "states_at_the_fermi_level_per_eV_per_atom_of_its_element": {"Y 4d": 0.56, "Rh 4d": 0.24, "Al 3p": 0.21}}, "structure": {"origin_choice": 2, "cell": {"a": 10.69, "c": 6.837}, "sites": [["Y", "4a", 0, 0.75, 0.125], ["Rh", "8d", 0, 0, 0.5], ["Al", "4b", 0, 0.25, 0.375], ["Al", "32i", 0.1218, 0.0503, 0.1842]], "relaxed_in": "r²SCAN", "starting_structure": "a calculated one from the Alexandria database"}, "ground_state": {"method": "r²SCAN", "program": "our DFT code", "energy_above_hull_meV_per_atom": 64, "magnetic_order": "none"}, "notes_on_the_results": {"notes": ["Within 1.5 eV of the Fermi level the density of states, per eV and atom and averaged over about 0.1 eV, is highest (0.47) at +0.80 eV. Within 1.5 eV of the Fermi level it is lowest (0.19) at −1.20 eV."]}, "run_times": {"this_property": ["Our DFT code, r²SCAN single point with density of states (24 atoms, 6×6×6 k-mesh, 12×12×12 k-mesh for the density of states): 37 s on 16 vCPUs (AMD EPYC)."]}}